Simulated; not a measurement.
{"formula": "HfHTeCl", "space_group": "R3m", "property": "one free layer's structure and bands, and the energy to peel it off the crystal", "method": {"name": "r²SCAN+rVV10", "program": "dft", "known_error": "In our tests its exfoliation energies lay within the wide scatter of measurements for three crystals and 35% under the one measurement for a fourth, the gaps of 11 monolayers were on average a fifth narrower than tunnelling spectra give on a substrate (which itself narrows them), and the ionisation energies of three dichalcogenides were within 0.15 eV of the usual values on a substrate, so that with the narrow gaps their affinities came out 0.4 to 0.6 eV too large, while wide-gap BN's ionisation energy was 1.5 eV too small."}, "notes": ["A layer's two faces differ, and the crystal's layers all point one way, so the free layer's energy includes that of the field across it, which the crystal lacks.", "Here k is in the reciprocal vectors of the layer's cell.", "The layer is polar, so its ionisation energies and affinities are for its lower face and then its upper one, by the heights in its structure.", "The layer's values leave out spin–orbit coupling, which can narrow a gap by several tenths of an eV, and move its edges, where they have Hf or Te states.", "The shortest contact between the crystal's layers is Te–Cl.", "The layer was relaxed with about 14 Å of vacuum between its images, keeping its symmetry, and wasn't tested for distortions or unstable vibrations. Its cell is converged to about 0.3% by its stress, with any steps made between relaxations in fixed cells.", "The space group and the ground state are the bulk crystal's, as are the sizes of the errors in the later notes, though their warnings about the method hold for the layer too.", "The remaining notes are on the crystal's structure and ground state.", "The gap in r²SCAN+rVV10 is typically 20 to 30% too narrow, by our tests.", "With spin–orbit coupling a gap in r²SCAN+rVV10 is usually too narrow, so it needn't be nearer the real one than the gap without."], "caution": "Some of these results are doubtful; see the notes after them.", "structure": {"free_layer": {"layer_group_in_its_standard_setting": "p3m1", "cell": {"a": 3.601, "b": 3.601, "gamma": 120.0}, "columns": ["element", "x", "y", "height_Å"], "atoms": [["Hf", 0.3333, 0.6667, 0.117], ["H", 0.6667, 0.3333, 0.135], ["Te", 0.0, 0.0, -1.844], ["Cl", 0.0, 0.0, 1.844]], "relaxed_in": "r²SCAN+rVV10"}, "bulk_crystal": {"cell": {"a": 3.601, "c": 21.013}, "sites": [["Hf", "3a", 0, 0, 0], ["H", "3a", 0, 0, 0.3337], ["Te", "3a", 0, 0, 0.5732], ["Cl", "3a", 0, 0, 0.7481]], "relaxed_in": "r²SCAN+rVV10", "starting_structure": "a calculated one from the Alexandria database"}}, "values": {"exfoliation_energy_meV_per_Å2": 17.6, "exfoliation_energy_meV_per_atom": 49, "layer_band_gap_eV": 2.21, "layer_gap_is_direct": null, "layer_least_direct_gap_eV": 2.23, "layer_least_direct_gap_at": "Γ", "layer_ionisation_energy_eV": [5.61, 4.88], "layer_electron_affinity_eV": [3.41, 2.68], "layer_step_in_vacuum_level_eV": 0.73, "layer_magnetic_order": "none", "layer_thickness_between_outermost_nuclei_Å": 3.69, "layer_strain_when_freed_percent": 0.0, "layer_spacing_in_the_crystal_Å": 7.0, "shortest_contact_between_layers_Å": 3.93}, "ground_state": {"method": "r²SCAN+rVV10", "program": "dft", "energy_above_hull_meV_per_atom": 0, "magnetic_order": "none"}, "notes_on_the_results": {"notes": ["The layer's gap comes out indirect, with its valence top at a point near k = (0.06, 0.03) and its conduction bottom at Γ, but by under 0.1 eV, too little for the method to settle.", "The layer's gap in HSE06 isn't given, since that is set up only for a layer with a gap of its own whose two faces' vacuum levels differ by under 0.5 eV.", "In the DFT code's r²SCAN+rVV10, with no dipole correction, the layer's gap is 2.01 eV with spin–orbit coupling and 2.22 eV without. Without the dipole correction, the field of the layer's images can move both these results, so neither can be set against the 2.21 eV that it has with that correction.", "The gap with spin–orbit coupling isn't given as a value, since its run lacks a dipole correction."]}, "run_times": {"this_property": ["r²SCAN+rVV10 single point, 7 runs (4 atoms): from 8 s (49 k-points, cell with vacuum) to 13 s (196 k-points) on 4 vCPUs (Intel Xeon), summing to 74 s.", "r²SCAN+rVV10 relaxation in a fixed cell, 3 runs (4 atoms): from 13 s (49 k-points, cell with vacuum, 4 steps) to 15 s (196 k-points, 4 steps) on 4 vCPUs (Intel Xeon), summing to 42 s.", "r²SCAN+rVV10 single point with band energies, 6 runs (4 atoms, 49 k-points, cell with vacuum): from 10 s (bands at 38 k-points) to 18 s (bands at 37 k-points) on 4 vCPUs (Intel Xeon), summing to 82 s.", "r²SCAN+rVV10+SOC single point with band energies (4 atoms, 36 k-points, bands at 11 k-points, cell with vacuum): 13 s on 4 vCPUs (Intel Xeon).", "r²SCAN+rVV10+SOC single point with band energies (4 atoms, 36 k-points, with a search for the band edges over many further k-points, cell with vacuum): 8 s on 16 vCPUs (AMD EPYC).", "Together these used 16 vCPU-minutes."]}}